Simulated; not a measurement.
{"formula": "Cs3Tl2InCl6", "space_group": "C2/m", "property": "relaxed structure and formation energy", "method": {"name": "r²SCAN+rVV10", "program": "our DFT code"}, "notes": ["A learned potential took the relaxation's first steps, and DFT finished it. No distortion of lower symmetry was looked for, except any that an order of spins or orbitals brings, so the crystal may be unstable against one.", "The values with spin–orbit coupling rest on a further run, with no atom moved. All the others leave it out. In our tests on six compounds, our DFT code and VASP differed by 0.01 eV per atom on average in the coupling's effect on the formation energy.", "The hull is built from a list of measured and predicted phases of these elements, in the same method. Most of those were relaxed by a learned potential and then loosely by DFT, which in a few left the potential's cell as it was.", "Without spin–orbit coupling, which lowers free atoms of Tl, Pb, Bi and Po, the cohesive energy is too high.", "A label such as Cs1 counts that element's sites, in the structure's order.", "The formation energy is relative to bcc Cs, hcp Tl, fcc In and Cl₂ molecules.", "Our list of phases has no other structure of this formula, so none was compared.", "Without spin–orbit coupling, the gap in r²SCAN+rVV10 of a halide of Tl or Pb is typically about 10% too narrow.", "With spin–orbit coupling a gap in r²SCAN+rVV10 is usually too narrow, so it needn't be nearer the real one than the gap without."], "structure": {"cell": {"a": 8.164, "b": 14.141, "c": 8.044, "beta": 109.77}, "sites": [["Cs", "2a", 0, 0, 0], ["Cs", "4g", 0, 0.3333, 0], ["Tl", "4h", 0, 0.1667, 0.5], ["In", "2d", 0, 0.5, 0.5], ["Cl", "4i", 0.2429, 0, 0.7267], ["Cl", "8j", 0.2419, 0.3337, 0.7267]], "relaxed_in": "r²SCAN+rVV10", "before_relaxation": {"source": "a calculated one from the Alexandria database", "space_group": "C2/m", "cell": {"a": 8.313, "b": 14.406, "c": 8.269, "beta": 109.57}, "sites": [["Cs", "2a", 0, 0, 0], ["Cs", "4g", 0, 0.3329, 0], ["Tl", "4h", 0, 0.1663, 0.5], ["In", "2d", 0, 0.5, 0.5], ["Cl", "4i", 0.2448, 0, 0.7301], ["Cl", "8j", 0.2423, 0.334, 0.7291]]}}, "values": {"formation_energy_eV_per_atom": -1.685, "energy_above_hull_meV_per_atom": 76, "cohesive_energy_eV_per_atom": 3.15, "band_gap_eV": 3.1, "gap_is_direct": true, "least_direct_gap_eV": 3.1, "density_g_per_cm3": 4.31, "volume_Å3_per_atom": 36.41, "magnetic_order": "none", "formation_energy_with_spin_orbit_eV_per_atom": -1.654, "band_gap_with_spin_orbit_eV": 2.97, "least_direct_gap_with_spin_orbit_eV": 2.97, "dimensions_of_bonding": 3, "is_polar": false, "nearest_neighbours_Å": {"In–Cl": 3.21, "Tl–Cl": 3.22, "Cs–Cl": 3.42}, "neighbours": {"Cs1": "6 Cl at 3.42 Å [CsCl₆ octahedron]", "Cs2": "6 Cl at 3.42 Å [CsCl₆ octahedron]", "Tl": "6 Cl at 3.22 Å [TlCl₆ octahedron, angles 86 to 94°]", "In": "6 Cl at 3.21 Å [InCl₆ octahedron, angles 86 to 94°]", "Cl1": "1 In at 3.21 Å, 2 Tl at 3.22 Å and 3 Cs at 3.42 Å", "Cl2": "1 In at 3.21 Å, 2 Tl at 3.22 Å and 3 Cs at 3.42 Å"}, "lowest_mixture_of_other_formulas": [{"formula": "CsCl", "space_group": "Pm-3m", "share_of_atoms": 0.333, "formation_energy_eV_per_atom": -2.341, "structure_is_from": "the Materials Project"}, {"formula": "TlCl", "space_group": "Pm-3m", "share_of_atoms": 0.333, "formation_energy_eV_per_atom": -1.214, "structure_is_from": "the Materials Project"}, {"formula": "Cs3InCl6", "space_group": "Pbcm", "share_of_atoms": 0.278, "formation_energy_eV_per_atom": -2.076, "structure_is_by_analogy": true}, {"formula": "In", "share_of_atoms": 0.056}], "energy_above_that_mixture_meV_per_atom": 76}, "notes_on_the_results": {"notes": ["Through its 6 Cl, Tl shares edges with 3 Tl and 3 In. Through its 6 Cl, In shares edges with 6 Tl. That count leaves out Cs.", "No moments survive from a start with parallel spins.", "The band gap is direct, at the zone-boundary point k = (0, 0, 0.5). Here k is in the reciprocal axes of the conventional cell."], "on_the_method": {"known_error": "On compounds with a large volume per atom in our tests, it missed measured formation enthalpies by 0.06 eV per atom and volumes by 1.7% on average. Its competing phases and elements may have used any of our builds. Put on one zero, their energies agreed within 0.13 meV per atom in nine of ten, but about one magnetic run in fifty ended in another state."}}, "run_times": {"relaxation_and_ground_state": ["The learned potential PET-MAD, first guess at the structure, which DFT may not use (12 atoms): 12 s on 4 vCPUs (Intel Xeon).", "Our DFT code, r²SCAN+rVV10 single point, 2 runs (12 atoms): 10 s (20 k-points) and 15 s (3×3×3 k-mesh, spin-polarised) on 4 vCPUs (Intel Xeon).", "Our DFT code, r²SCAN+rVV10 relaxation, 2 runs (12 atoms): 7 s (96 k-points, 2 steps) and 13 s (3×3×3 k-mesh, 7 steps) on 16 vCPUs.", "Our DFT code, r²SCAN+rVV10 single point with band energies (12 atoms, 3×3×3 k-mesh, bands at 76 k-points): 8 s on 16 vCPUs (Intel Xeon).", "Our DFT code, r²SCAN+rVV10 single point with band energies (12 atoms, 3×3×3 k-mesh, bands at 17 k-points): 14 s on 4 vCPUs (Intel Xeon).", "Our DFT code, r²SCAN+rVV10+SOC single point with band energies, 2 runs (12 atoms, 20 k-points): 21 s (bands at 10 k-points) and 31 s (with a search for the band edges over many further k-points) on 16 vCPUs (Intel Xeon).", "Together these used 25 vCPU-minutes."]}}